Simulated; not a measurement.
{"series": "A radical breaks one of a surface atom's bonds (the etchant: H; the surface: amorphous SiO₂ with 4.1 OH per nm²; the site: 1; the atom's end groups at first: F; the atom that the radical attacks: its neighbour; the kind of bond: one to the solid; the earlier steps' gas: HF)", "what_changes": "the number of earlier steps on that atom", "about": "These values are gathered from the members' own records, and the series may have further members that aren't given here. A pair of members is compared in the methods that have both. The methods disagree on it if two put it in opposite orders, each by more than any stated margin, and it's otherwise too close to tell if one is within that margin. Signs are counted likewise. A percentage is null where the mean size is within the margin. Agreement between methods doesn't show that they're right.", "quantities": [{"quantity": "the adsorption energy, in eV", "methods_and_checks": [{"for": ["1, (*O)₂SiF₂, bond to *O (a back bond)"], "about": "Plane-wave PAW DFT on slabs in VASP 6.6.1, with no zero-point terms. A learned potential proposed the structures, r²SCAN+rVV10 converged them, and any other method is a single point on those. For five abstractions of H from silanes and germane by H or Br atoms in the gas, whose measured activation energies are 0.03 to 0.22 eV, r²SCAN+rVV10 and HSE06-D3(BJ) gave no barrier, and CCSD(T) on r²SCAN+rVV10's paths was 67% too low, so all missed our mark. The highest step of one atom's removal didn't predict the measured activation energies of eight whole etches of Si and SiO₂, and missed our mark. Three of those, all by halogens or their atoms, had a stage for which no path to a stable product was found, and the other five were off by 0.8 eV on average (about 80%). These checks, and any counts of repeated searches, are from calculations in our DFT code, another code. The quickest 26 of 28 steps that were searched afresh in both codes had the same sort of outcome, though in one a search found only a part of the path. Their r²SCAN+rVV10 barriers and other energies differed by a mean 0.018 eV (under 2%), and by at most 0.05 eV but for two reaction energies (0.13 and 0.28 eV), whose searches probably found different products. The other 2 weren't compared. RPBE has no dispersion term, so can put a state that dispersion binds, as it does a large adsorbed molecule, far too high. The methods' agreement is therefore also counted without it. A value “on a cluster” is a hybrid's on the slab, corrected to the named method on a cluster that is cut from it, and so isn't independent of that hybrid's."}, {"for": ["2, (*O)SiF₃, bond to *O (a back bond)"], "about": "Plane-wave PAW DFT on slabs in VASP 6.6.1, with no zero-point terms. A learned potential proposed the structures, r²SCAN+rVV10 converged them, and any other method is a single point on those. For five abstractions of H from silanes and germane by H or Br atoms in the gas, whose measured activation energies are 0.03 to 0.22 eV, r²SCAN+rVV10 and HSE06-D3(BJ) gave no barrier, and CCSD(T) on r²SCAN+rVV10's paths was 67% too low, so all missed our mark. The highest step of one atom's removal didn't predict the measured activation energies of eight whole etches of Si and SiO₂, and missed our mark. Three of those, all by halogens or their atoms, had a stage for which no path to a stable product was found, and the other five were off by 0.8 eV on average (about 80%). These checks, and any counts of repeated searches, are from calculations in our DFT code, another code. The quickest 26 of 28 steps that were searched afresh in both codes had the same sort of outcome, though in one a search found only a part of the path. Their r²SCAN+rVV10 barriers and other energies differed by a mean 0.018 eV (under 2%), and by at most 0.05 eV but for two reaction energies (0.13 and 0.28 eV), whose searches probably found different products. The other 2 weren't compared. RPBE has no dispersion term, so can put a state that dispersion binds, as it does a large adsorbed molecule, far too high. The methods' agreement is therefore also counted without it."}], "members": [{"member": "1, (*O)₂SiF₂, bond to *O (a back bond)", "note": "Its own record lists a doubt.", "r²SCAN+rVV10": -0.11, "CCSD(T) on a cluster": -0.02, "HSE06-D3(BJ)": -0.03, "rev-vdW-DF2": -0.11, "RPBE": 0.12, "ωB97M-V on a cluster": -0.03}, {"member": "2, (*O)SiF₃, bond to *O (a back bond)", "note": "Its own record lists a doubt.", "r²SCAN+rVV10": -0.09, "HSE06-D3(BJ)": -0.04, "rev-vdW-DF2": -0.08, "RPBE": 0.09}], "agreement": {"margin": 0.03, "all methods but CCSD(T) on a cluster and RPBE and ωB97M-V on a cluster": {"on_each_member's_sign": {"agree": 1, "disagree": 0, "too_close_to_tell": 1}, "on_each_pair's_order": {"agree": 0, "disagree": 0, "too_close_to_tell": 1}}, "all methods": {"on_each_member's_sign": {"agree": 0, "disagree": 2}, "on_each_pair's_order": {"agree": 0, "disagree": 0, "too_close_to_tell": 1}}, "HSE06-D3(BJ) against r²SCAN+rVV10": {"on_each_member's_sign": {"agree": 1, "disagree": 0, "too_close_to_tell": 1}, "on_each_pair's_order": {"agree": 0, "disagree": 0, "too_close_to_tell": 1}, "mean_difference": 0.065, "mean_absolute_difference_as_percent_of_the_mean_size": 65.0, "mean_absolute_difference_in_changes_between_members_as_percent_of_their_mean_size": null}, "rev-vdW-DF2 against r²SCAN+rVV10": {"on_each_member's_sign": {"agree": 2, "disagree": 0}, "on_each_pair's_order": {"agree": 0, "disagree": 0, "too_close_to_tell": 1}, "mean_difference": 0.005, "mean_absolute_difference_as_percent_of_the_mean_size": 5.0, "mean_absolute_difference_in_changes_between_members_as_percent_of_their_mean_size": null}, "RPBE against r²SCAN+rVV10": {"on_each_member's_sign": {"agree": 0, "disagree": 2}, "on_each_pair's_order": {"agree": 0, "disagree": 0, "too_close_to_tell": 1}, "mean_difference": 0.205, "mean_absolute_difference_as_percent_of_the_mean_size": 205.0, "mean_absolute_difference_in_changes_between_members_as_percent_of_their_mean_size": null}}}, {"quantity": "the reaction energy, in eV", "methods_and_checks": [{"for": ["1, (*O)₂SiF₂, bond to *O (a back bond)"], "about": "Plane-wave PAW DFT on slabs in VASP 6.6.1, with no zero-point terms. A learned potential proposed the structures, r²SCAN+rVV10 converged them, and any other method is a single point on those. For five abstractions of H from silanes and germane by H or Br atoms in the gas, whose measured activation energies are 0.03 to 0.22 eV, r²SCAN+rVV10 and HSE06-D3(BJ) gave no barrier, and CCSD(T) on r²SCAN+rVV10's paths was 67% too low, so all missed our mark. The highest step of one atom's removal didn't predict the measured activation energies of eight whole etches of Si and SiO₂, and missed our mark. Three of those, all by halogens or their atoms, had a stage for which no path to a stable product was found, and the other five were off by 0.8 eV on average (about 80%). These checks, and any counts of repeated searches, are from calculations in our DFT code, another code. The quickest 26 of 28 steps that were searched afresh in both codes had the same sort of outcome, though in one a search found only a part of the path. Their r²SCAN+rVV10 barriers and other energies differed by a mean 0.018 eV (under 2%), and by at most 0.05 eV but for two reaction energies (0.13 and 0.28 eV), whose searches probably found different products. The other 2 weren't compared. RPBE has no dispersion term, so can put a state that dispersion binds, as it does a large adsorbed molecule, far too high. The methods' agreement is therefore also counted without it. A value “on a cluster” is a hybrid's on the slab, corrected to the named method on a cluster that is cut from it, and so isn't independent of that hybrid's."}, {"for": ["2, (*O)SiF₃, bond to *O (a back bond)"], "about": "Plane-wave PAW DFT on slabs in VASP 6.6.1, with no zero-point terms. A learned potential proposed the structures, r²SCAN+rVV10 converged them, and any other method is a single point on those. For five abstractions of H from silanes and germane by H or Br atoms in the gas, whose measured activation energies are 0.03 to 0.22 eV, r²SCAN+rVV10 and HSE06-D3(BJ) gave no barrier, and CCSD(T) on r²SCAN+rVV10's paths was 67% too low, so all missed our mark. The highest step of one atom's removal didn't predict the measured activation energies of eight whole etches of Si and SiO₂, and missed our mark. Three of those, all by halogens or their atoms, had a stage for which no path to a stable product was found, and the other five were off by 0.8 eV on average (about 80%). These checks, and any counts of repeated searches, are from calculations in our DFT code, another code. The quickest 26 of 28 steps that were searched afresh in both codes had the same sort of outcome, though in one a search found only a part of the path. Their r²SCAN+rVV10 barriers and other energies differed by a mean 0.018 eV (under 2%), and by at most 0.05 eV but for two reaction energies (0.13 and 0.28 eV), whose searches probably found different products. The other 2 weren't compared. RPBE has no dispersion term, so can put a state that dispersion binds, as it does a large adsorbed molecule, far too high. The methods' agreement is therefore also counted without it."}], "members": [{"member": "1, (*O)₂SiF₂, bond to *O (a back bond)", "note": "Its own record lists a doubt.", "r²SCAN+rVV10": 0.35, "CCSD(T) on a cluster": 0.63, "HSE06-D3(BJ)": 0.4, "rev-vdW-DF2": 0.11, "RPBE": 0.3, "ωB97M-V on a cluster": 0.55}, {"member": "2, (*O)SiF₃, bond to *O (a back bond)", "note": "Its own record lists a doubt.", "r²SCAN+rVV10": 0.82, "HSE06-D3(BJ)": 0.8, "rev-vdW-DF2": 0.49, "RPBE": 0.17}], "agreement": {"margin": 0.03, "all methods but CCSD(T) on a cluster and RPBE and ωB97M-V on a cluster": {"on_each_member's_sign": {"agree": 2, "disagree": 0}, "on_each_pair's_order": {"agree": 1, "disagree": 0}}, "all methods": {"on_each_member's_sign": {"agree": 2, "disagree": 0}, "on_each_pair's_order": {"agree": 0, "disagree": 1}}, "HSE06-D3(BJ) against r²SCAN+rVV10": {"on_each_member's_sign": {"agree": 2, "disagree": 0}, "on_each_pair's_order": {"agree": 1, "disagree": 0}, "mean_difference": 0.015, "mean_absolute_difference_as_percent_of_the_mean_size": 6.0, "mean_absolute_difference_in_changes_between_members_as_percent_of_their_mean_size": 14.9}, "rev-vdW-DF2 against r²SCAN+rVV10": {"on_each_member's_sign": {"agree": 2, "disagree": 0}, "on_each_pair's_order": {"agree": 1, "disagree": 0}, "mean_difference": -0.285, "mean_absolute_difference_as_percent_of_the_mean_size": 48.7, "mean_absolute_difference_in_changes_between_members_as_percent_of_their_mean_size": 19.1}, "RPBE against r²SCAN+rVV10": {"on_each_member's_sign": {"agree": 2, "disagree": 0}, "on_each_pair's_order": {"agree": 0, "disagree": 1}, "mean_difference": -0.35, "mean_absolute_difference_as_percent_of_the_mean_size": 59.8, "mean_absolute_difference_in_changes_between_members_as_percent_of_their_mean_size": 127.7}}}]}